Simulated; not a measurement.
{"formula": "Ge3Sb2O9", "space_group": "P6_3/m", "property": "effective masses", "method": {"name": "r²SCAN+rVV10 without spin–orbit coupling or phonons, as the bare bands' conductivity masses, averaged over each edge's carriers at 300 K", "program": "The DFT code and BoltzTraP2 26.3.1", "known_error": "In our tests against HSE06 with spin–orbit coupling, r²SCAN's mean masses were 8% off for the electrons of 12 semiconductors and 13% off for the holes of nine, which were mostly too light."}, "notes": ["A carrier's mass is the harmonic mean over directions.", "The distance to the next band is the least at one k-point, among the states within 0.1 eV of the edge.", "The remaining notes are on the crystal's structure and ground state.", "The gap in r²SCAN+rVV10 is typically 20 to 30% too narrow, by our tests."], "values": {"electron_mass_mₑ": 1.2, "electron_masses_by_direction_mₑ": {"in the ab plane": 2.0, "along c": 0.68}, "electron_density_of_states_mass_mₑ": 2.2, "effective_density_of_conduction_states_at_300_K_per_cm3": 8e+19, "conduction_bottom_at": "K", "distance_to_the_next_conduction_band_eV": 0.52, "hole_mass_mₑ": 1.6, "hole_masses_by_direction_mₑ": {"in the ab plane": 2.1, "along c": 1.1}, "hole_density_of_states_mass_mₑ": 1.6, "effective_density_of_valence_states_at_300_K_per_cm3": 5.2e+19, "valence_top_at": "Γ", "distance_to_the_next_valence_band_eV": 0.4}, "structure": {"cell": {"a": 7.061, "c": 9.54}, "sites": [["Ge", "6h", 0.0815, 0.29, 0.25], ["Sb", "4f", "1/3", "2/3", 0.5184], ["O", "6h", 0.2649, 0.1917, 0.25], ["O", "12i", 0.0976, 0.433, 0.0985]], "relaxed_in": "r²SCAN+rVV10", "starting_structure": "a measured one from the Crystallography Open Database"}, "ground_state": {"method": "r²SCAN+rVV10", "program": "dft", "energy_above_hull_meV_per_atom": 54, "magnetic_order": "none"}, "run_times": {"this_property": ["r²SCAN+rVV10 single point with band energies, 5 runs (28 atoms, 48 k-points): from 9 s (bands at 24 k-points) to 44 s (bands at 320 k-points) on 16 vCPUs (AMD EPYC), summing to 2.6 min.", "BoltzTraP2, band interpolation and Boltzmann transport (28 atoms, 3 bands, 301 irreducible k-points): 3 s on 4 vCPUs (AMD EPYC).", "Together these used 42 vCPU-minutes."]}}